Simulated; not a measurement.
{"formula": "CuInO2", "space_group": "R-3m", "property": "the electronic and static permittivities, Born charges and optical vibrations at Γ", "method": {"name": "the dielectric response, starting from the crystal as relaxed in B3LYP", "program": "our DFT code", "run_in": "B3LYP", "as_run": ["Our DFT code calculated the response to a field and the vibrations at Γ by perturbation theory in B3LYP, for the relaxed crystal."], "by_quantity": ["birefringence: B3LYP, of the electrons alone, at long wavelengths; in size", "refractive index: B3LYP, of the electrons alone, at long wavelengths"], "in_general": "Perturbation theory gives the electronic permittivity and, except in most magnets, the Born charges. Where it can't take the ground state's functional, another stands in. Harmonic vibrations give the ions' part. Against measurements, r²SCAN's electronic permittivity was typically 5% off (HSE06's 2%), at worst 31% high or 66% low, and the top frequency 3%. Across 120 crystals, r²SCAN's static permittivity was typically 4% off below 20, and 21% above. Our DFT code gives the electrons' response and force constants. A repeat uses VASP. Our own scripts take slopes where runs give only forces or Berry phases, impose symmetry and sum rules, find the modes, and apply Gonze and Lee's formulas."}, "notes": ["Our DFT code calculated the response to a field and the vibrations at Γ by perturbation theory in B3LYP, for the relaxed crystal."], "values": {"electronic_permittivity": 4.33, "static_permittivity": 8.0, "refractive_index": 2.08, "birefringence": 0.146, "lowest_optical_vibration_at_Γ_in_cm⁻¹": 126, "highest_vibration_at_Γ_without_the_longitudinal_shift_in_cm⁻¹": 655, "highest_vibration_at_Γ_with_the_longitudinal_shift_in_cm⁻¹": 699}, "structure": {"cell": {"a": 3.352, "c": 17.454}, "sites": [["Cu", "3a", 0, 0, 0], ["In", "3b", 0, 0, 0.5], ["O", "6c", 0, 0, 0.1061]], "relaxed_in": "B3LYP", "starting_structure": "a measured one from the Crystallography Open Database"}, "notes_on_the_results": {"notes": ["Electronic permittivity ε∞, with the ions held: 4.53 in the plane of a and b and 3.93 along c, with a mean of 4.33. Well below the gap and above the vibrations, the mean gives a refractive index of 2.080, and the birefringence is 0.146, with the lower index for a field along c.", "Born charges in e, as means over directions: Cu +0.69 (principal values +0.25, +0.25 and +1.58), In +3.28 (principal values +2.68, +3.58 and +3.58), O −1.99.", "Static permittivity, with the ions free and the cell held: 8.90 in the plane of a and b and 6.10 along c, with a mean of 7.97. Of the 3.64 that the ions add to the mean, 2.55 comes from the vibration at 357 cm⁻¹ (kinetic energy 84% O and 14% In), 0.51 from that at 591 cm⁻¹ (77% O and 21% Cu) and 0.37 from that at 126 cm⁻¹ (67% Cu and 32% In). The polar vibrations' mean frequency, weighted by what each adds and taken over inverse squares, is 276 cm⁻¹.", "Optical vibrations at Γ, without the longitudinal shift, in cm⁻¹: 126* (×2), 268*, 331 (×2), 357* (×2), 591*, 655. Those marked * are infrared-active. The lowest one's kinetic energy is 67% Cu and 32% In, and the highest one's 100% O. With the field that a long polar wave brings, the highest frequency in any direction is 699 cm⁻¹, and that vibration's kinetic energy is 81% O and 15% Cu."]}, "run_times": {"this_calculation": ["Our DFT code, B3LYP DFPT Γ-point phonons with their ground state (4 atoms, 400 k-points): 2.8 min on 16 vCPUs (AMD EPYC).", "Our DFT code, B3LYP single point (4 atoms, 196 k-points): 16 s on 16 vCPUs (Intel Xeon).", "Our DFT code, B3LYP DFPT permittivity and Born charges with their ground state (4 atoms, 196 k-points): 59 s on 16 vCPUs (AMD EPYC).", "Together these used 65 vCPU-minutes."]}}